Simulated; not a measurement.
{"formula": "Gd3CI3", "space_group": "P2_1/m", "property": "altermagnetism and spin splitting", "method": {"name": "r²SCAN+rVV10", "program": "dft", "known_error": "Its classing of a given order agreed with a second analysis for all 137 antiferromagnets in our tests, so it is as sure as the calculated order and structure."}, "notes": ["These values belong to the calculated collinear order, which may well not be the real one, and another order would have others.", "The values leave out spin–orbit coupling.", "The remaining notes are on the crystal's structure and ground state.", "r²SCAN+rVV10 can choose the wrong magnetic order, or give one to a crystal that really has none."], "caution": "The crystal's structure or ground state is in some doubt; see the notes after the results.", "values": {"is_altermagnet": false, "largest_spin_moment_within_a_sphere_μB": 7.04}, "structure": {"cell": {"a": 8.653, "b": 3.926, "c": 11.819, "beta": 92.12}, "sites": [["Gd", "2e", 0.0837, 0.25, 0.4009], ["Gd", "2e", 0.1138, 0.25, 0.8206], ["Gd", "2e", 0.7034, 0.25, 0.3826], ["C", "2e", 0.1173, 0.25, 0.6173], ["I", "2e", 0.1481, 0.25, 0.1225], ["I", "2e", 0.6157, 0.25, 0.6345], ["I", "2e", 0.6173, 0.25, 0.1238]], "relaxed_in": "r²SCAN+rVV10", "starting_structure": "a calculated one from the Materials Project"}, "ground_state": {"method": "r²SCAN+rVV10", "program": "dft", "energy_above_hull_meV_per_atom": 0, "magnetic_order": "antiferromagnetic"}, "notes_on_the_results": {"notes": ["In the calculated order, spins are parallel out to 3.29 Å, and opposed in all of the Gd1–Gd1 pairs at 3.42 Å and in none of the Gd2–Gd3 pairs at 3.52 Å. An element's sites are numbered as they come in the structure. The real crystal's pattern can be another.", "It isn't an altermagnet, since an inversion takes one spin's atoms to the other's, which makes the two spins' bands the same at every k-point. None of the orders that were searched is one.", "The remaining notes are on the crystal's structure and ground state.", "Learned potentials relaxed some other structures of this formula and put them higher, and DFT didn't calculate them, so one may still be lower.", "In r²SCAN+rVV10, a gap as narrow as this crystal's is often half the real one, or less."]}}